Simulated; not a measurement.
{"formula": "La4Ir2In5", "space_group": "P2/m", "property": "Mössbauer parameters", "of": {"nucleus": "193Ir"}, "method": {"name": "r²SCAN", "program": "dft", "known_error": "These runs use's own PAW data, which differ from the ground state's."}, "notes": ["Spin–orbit coupling is left out, which can move the gradients at and beside Ir and In. In our tests it moved some heavy elements' by next to nothing, and Bi's in Bi₂Se₃ by over half."], "values": {"sites": {"Ir": {"isomer_shift_mm_per_s": 1.95, "quadrupole_splitting_mm_per_s": 6.03, "Vzz_1e21_V_per_m2": 36.3, "asymmetry": 0.7, "Vzz_axis": "along b"}}}, "structure": {"cell": {"a": 7.912, "b": 3.881, "c": 9.828, "beta": 93.77}, "sites": [["La", "2m", 0.2792, 0, 0.5535], ["La", "2m", 0.3303, 0, 0.1498], ["Ir", "2n", 0.4191, 0.5, 0.3556], ["In", "1b", 0, 0.5, 0], ["In", "2n", 0.0473, 0.5, 0.318], ["In", "2n", 0.3157, 0.5, 0.8444]], "relaxed_in": "r²SCAN", "starting_structure": "a calculated one from the Alexandria database"}, "ground_state": {"method": "r²SCAN", "program": "dft", "energy_above_hull_meV_per_atom": 71, "magnetic_order": "none"}, "notes_on_the_results": {"notes": ["The parameters are for atoms at rest. Velocities are for the γ ray of 73 keV. The splitting has the sign of eQVzz, for the ground level's tabulated quadrupole moment Q of +751 mb (Stone, IAEA, INDC(NDS)-0833, 2021).", "By Löwdin's projections in the DFT code, Ir's d orbitals hold 8.12 electrons, and dxy + dx²−y² − (dxz + dyz)/2 − dz² is −0.02, with z along the axis of Vzz. These counts move charge from anions to cations, so they compare only between sites with like neighbours, and to about 0.03 electron. A positive imbalance makes Vzz more positive, but uneven p orbitals, which aren't counted, often outweigh it.", "The isomer shift is against Ir metal, from the density at the nucleus by a straight line that is fitted to the measured shifts of 7 sites. So few sites make the known error itself unsure, and five of them are complex ions, which we calculated in salts of our own choice."]}, "run_times": {"this_property": ["r²SCAN single point with electric field gradients (11 atoms, 624 k-points): 1.8 min on 4 vCPUs (Intel Xeon).", "r²SCAN single point with electric field gradients on a coarser k-mesh as a check (11 atoms, 300 k-points): 80 s on 4 vCPUs (Intel Xeon).", "r²SCAN single point (11 atoms, 300 k-points): 21 s on 16 vCPUs (AMD EPYC).", "Together these used 18 vCPU-minutes."]}}